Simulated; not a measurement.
{"formula": "Os", "space_group": "P6_3/mmc", "property": "the elastic constants, and the bulk, shear and Young's moduli", "method": {"name": "small strains, starting from the crystal as relaxed in BLYP", "program": "our DFT code", "run_in": "BLYP", "as_run": ["Our DFT code strained the relaxed crystal, in BLYP."], "in_general": "The cell is strained slightly along each independent direction, its atoms are relaxed, and the elastic constants are read from the stresses, in the ground state's own method and magnetic order. The moduli are Hill's means for a dense polycrystal at 0 K. They say how a perfect crystal gives at first, and nothing of when it yields or breaks. Our DFT code, VASP or ABINIT gives the forces and stresses, and our own scripts fit the constants to them. Outside our DFT code they also relax the atoms, and they correct VASP's stress for its cutoff."}, "notes": ["Our DFT code strained the relaxed crystal, in BLYP."], "structure": {"cell": {"a": 2.796, "c": 4.401}, "sites": [["Os", "2c", "1/3", "2/3", 0.25]], "relaxed_in": "BLYP", "starting_structure": "a measured one from the Crystallography Open Database"}, "values": {"bulk_modulus_in_GPa": 347, "shear_modulus_in_GPa": 220, "Young's_modulus_in_GPa": 544}, "notes_on_the_results": {"notes": ["Elastic constants in GPa (atoms relaxed under strains of about 2%, x along a and y in the plane of a and b): C₁₁ = 624, C₁₂ = 194, C₁₃ = 198, C₃₃ = 703, C₄₄ = 215.", "A polycrystal, by Hill's mean: bulk modulus 347 GPa, shear modulus 220 GPa, Young's modulus 544 GPa, Poisson's ratio 0.24."]}, "run_times": {"this_calculation": ["Our DFT code, BLYP relaxation in a fixed cell for the elastic constants, 2 runs (2 atoms, 15,979 k-points, 1 step): 6 to 7 s each on 4 vCPUs (Intel Xeon).", "Our DFT code, BLYP relaxation in a fixed cell for the elastic constants, 2 runs (2 atoms, 15,979 k-points): 17 s (4 steps) and 37 s (3 steps) on 16 vCPUs.", "Together these used 15 vCPU-minutes."]}}